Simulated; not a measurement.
{"formula": "Ba2InGa3Sn4", "space_group": "P-4m2", "property": "plasma frequency and Fermi velocity", "method": {"name": "r²SCAN", "program": "The DFT code and BoltzTraP2 26.3.1", "known_error": "In our tests on 28 metals, its plasma frequencies missed the measured ones by 13% in the median and were mostly too high, most of all in the magnets Fe and FeSn, at 1.7 and 2.6 times the measured."}, "notes": ["BoltzTraP2 interpolated the bands from 195 irreducible k-points. The sums over the Fermi surface are at 300 K, without spin–orbit coupling. The plasma frequency is Drude's, unscreened. All electrons are taken to have one mean free path λ, which isn't calculated. Correlations that make electrons heavier are left out.", "The remaining notes are on the crystal's structure and ground state.", "r²SCAN puts grey tin, the reference for Sn, about 0.1 eV per atom too far below white tin, the metal (against the real difference in Mehl et al., arXiv:2010.07168). So a metal's formation energy can be about 0.1 eV too high for each Sn atom, as our fit to measured intermetallics also finds, with a wide scatter. That changes its energy above the hull only where elemental Sn is a competing phase."], "structure": {"cell": {"a": 5.174, "c": 10.588}, "sites": [["Ba", "2g", 0, 0.5, 0.2515], ["In", "1a", 0, 0, 0], ["Ga", "1b", 0.5, 0.5, 0], ["Ga", "2g", 0, 0.5, 0.6123], ["Sn", "1c", 0.5, 0.5, 0.5], ["Sn", "1d", 0, 0, 0.5], ["Sn", "2g", 0, 0.5, 0.8695]], "relaxed_in": "r²SCAN", "starting_structure": "a calculated one from the Alexandria database"}, "values": {"plasma_frequency_eV": 5.18, "rms_fermi_velocity_1e5_m_per_s": 9.12, "resistivity_times_mean_free_path_1e-16_ohm_m2": 18.8, "lowest_plasma_frequency_eV": 1.42, "highest_plasma_frequency_eV": 6.27, "resistivity_times_mean_free_path_along_best_axis_1e-16_ohm_m2": 13.2, "resistivity_times_mean_free_path_along_worst_axis_1e-16_ohm_m2": 117}, "ground_state": {"method": "r²SCAN", "program": "dft", "energy_above_hull_meV_per_atom": 41, "magnetic_order": "none"}, "notes_on_the_results": {"notes": ["The plasma frequency is 6.27 eV in the ab plane and 1.42 along c, with a root mean square of 5.18. On their own k-mesh, these sums have 0.35 states per eV and atom at the Fermi level.", "The resistivity times λ is 13.2 × 10⁻¹⁶ Ω m² in the ab plane and 117 along c, with a harmonic mean of 18.8."]}, "run_times": {"this_property": ["r²SCAN single point with band energies (10 atoms, 192 k-points, bands at 40 k-points): 36 s on 4 vCPUs (AMD EPYC).", "r²SCAN single point with band energies, 4 runs (10 atoms, 192 k-points): from 13 s (bands at 90 k-points) to 36 s (bands at 320 k-points) on 16 vCPUs (AMD EPYC), summing to 95 s.", "BoltzTraP2, band interpolation and Boltzmann transport, 3 runs (10 atoms, 6 bands): from 6 s (40 irreducible k-points) to 7 s (195 irreducible k-points) on 4 vCPUs (AMD EPYC), summing to 19 s.", "Together these used 29 vCPU-minutes."]}}